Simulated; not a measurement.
{"formula": "Hf4Co2AsP", "space_group": "Pm", "property": "optical response and colour of a metal", "method": {"name": "r²SCAN", "program": "dft", "known_error": "In our tests on 21 metals, its reflectance near 633 nm missed the measured one by 4 percentage points in the median, but by 19 to 28 in copper, TiN and AuAl₂, and in an earlier test by 38 in VN."}, "notes": ["The spectrum is that of independent particles, without local fields or spin–orbit coupling. The free electrons' damping isn't calculated, but taken as 0.1 eV. The transitions between bands are smeared by 0.1 eV, and their lifetimes, which would smooth peaks and dips, are left out.", "A reflectance is a flat surface's at normal incidence, and the colour is that of its mirror reflection in daylight. They and ε are means over polarisations. The film is free-standing and has that mean ε, and the sunlight is AM1.5G. The sphere is far smaller than the wavelength, and a value for a range is a mean over photon energy.", "The lowest plasmon is taken as the first energy at which ε₁ rises through zero with an ε₂ under 2, or under 5 if that zero is sharp. The strongest peak of energy loss can lie far higher. Over 8 eV ε₁ often grazes zero, so the plasmon can be many eV wide, and another zero could have counted. Its energy hasn't been tested against measurement.", "The remaining notes are on the crystal's structure and ground state.", "r²SCAN puts the magnetic metals Cr, Fe and Co too low in energy beside many of their compounds, so one that has been made can seem unstable, most of all where that element is among its competing phases."], "structure": {"cell": {"a": 5.214, "b": 3.609, "c": 7.436, "beta": 109.07}, "sites": [["Hf", "1a", 0, 0, 0], ["Hf", "1a", 0.4716, 0, 0.486], ["Hf", "1b", 0.0773, 0.5, 0.6556], ["Hf", "1b", 0.534, 0.5, 0.1209], ["Co", "1a", 0.4139, 0, 0.8519], ["Co", "1b", 0.1444, 0.5, 0.272], ["As", "1a", 0.9032, 0, 0.3558], ["P", "1b", 0.637, 0.5, 0.7756]], "relaxed_in": "r²SCAN", "starting_structure": "a calculated one from the Open Quantum Materials Database"}, "values": {"unscreened_plasma_energy_of_free_electrons_eV": 3.44, "least_unscreened_plasma_energy_over_polarisations_eV": 2.69, "polarisation_of_plasmon_and_onset": "in the direction in which the crystal conducts best", "lowest_plasmon_eV": 19.2, "interband_onset_eV": null, "reflectance_percent": {"450 nm": 43, "550 nm": 45, "633 nm": 46, "650 nm": 47}, "permittivity_at_633_nm": {"ε1": 3.6, "ε2": 16}, "interband_ε2": {"0.5 eV": 47, "0.75 eV": 33, "1 eV": 31, "1.25 eV": 25, "1.5 eV": 20, "2 eV": 16, "3 eV": 13, "5 eV": 12}, "colour_CIELAB": {"L*": 73, "a*": 1, "b*": 2, "C*": 2}, "sunlight_absorbed_by_an_opaque_piece_percent": 48, "daylight_through_a_10_nm_film_percent": 30, "width_of_hyperbolic_range_eV": 0.0, "absorption_of_a_small_sphere_in_water_um2_per_um3": {"400 to 700 nm": 14, "700 to 1350 nm": 6.1}, "mean_interband_ε2_from_800_to_2500_nm": 30}, "ground_state": {"method": "r²SCAN", "program": "dft", "energy_above_hull_meV_per_atom": 47, "magnetic_order": "none"}, "notes_on_the_results": {"notes": ["The free electrons' plasma energy is 3.44 eV (3.8 at 52° from c, 3.7 along b and 2.7 at 33° from a). The plasmon is given for light polarised in the direction in which the crystal conducts best. That polarisation's ε₁ first rises through zero at 1.39 eV, but with an ε₂ of 18 that is too damped to count as a plasmon. The lowest zero that is sharp, or has little loss, is the plasmon at 19.20 eV.", "Up to 8 eV, the mean ε₂ of the transitions between bands has a local peak of 13 at 5.1 eV. For light polarised in the direction in which the crystal conducts best, the ε₂ of the transitions between bands is already over 1 at 0.3 eV, the lowest energy that is looked at, so no onset is given. A clear window, in which it stays under 1 just above the plasmon, is looked for only where the plasmon lies under 5 eV.", "At 633 nm, depending on the polarisation, the reflectance runs from 43 to 49%, a contrast of 6 points.", "The absorption of a small sphere of it in water has no strong, clear peak between 0.5 and 5 eV, but rises to 35 μm² per μm³ by 5 eV. The sphere's plasmon needs ε₁ near −3.5 and a small ε₂.", "From 5.23 eV to 6.60 eV, ε₁ is negative for one polarisation and positive for another, and that is the widest of several such stretches. But to count as hyperbolic it has to be larger in size than ε₂ in both, and no such range is 0.05 eV wide. Within that stretch it comes nearest at 6.16 eV, where ε is −1.6 + 8.8i at 38° from c and 1.2 + 9.3i at 19° from a."]}, "run_times": {"this_property": ["r²SCAN single point with independent-particle optics (8 atoms, 420 k-points, 210-point k-mesh for the optics, 151 bands, k·p interpolation between the k-points): 3.6 min on 4 vCPUs (AMD EPYC)."]}}